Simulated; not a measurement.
{"formula": "Ta2BP", "space_group": "P6_3/mmc", "property": "relaxed structure and formation energy", "method": {"name": "r²SCAN", "program": "dft", "known_error": "On compounds other than oxides and halides in our tests, it missed measured formation enthalpies by 0.06 eV per atom and volumes by 1.6% on average. Its competing phases and elements may have used any of our builds. Put on one zero, their energies agreed within 0.13 meV per atom in nine of ten, but about one magnetic run in fifty ended in another state."}, "notes": ["A learned potential took the relaxation's first steps, and DFT finished it. No distortion of lower symmetry was looked for, except any that an order of spins or orbitals brings, so the crystal may be unstable against one.", "The values with spin–orbit coupling rest on a further run, with no atom moved. All the others leave it out.", "The hull is built from a list of measured and predicted phases of these elements, in the same method. Most of those were relaxed by a learned potential and then loosely by DFT, which in a few left the potential's cell as it was.", "In our tests the cohesive energies of 22 transition metals missed by 0.4 eV per atom on average, and a compound carries its elements' errors in proportion.", "The states at the Fermi level are averaged over about 0.1 eV.", "Our list of phases has no other structure of this formula, so none was compared."], "values": {"formation_energy_eV_per_atom": -0.934, "energy_above_hull_meV_per_atom": 22, "cohesive_energy_eV_per_atom": 7.31, "band_gap_eV": 0.0, "states_at_fermi_level_per_eV_per_atom": 0.21, "unenhanced_sommerfeld_coefficient_mJ_per_K2_per_mol_of_atoms": 0.49, "density_g_per_cm3": 12.0, "volume_Å3_per_atom": 13.96, "magnetic_order": "none", "formation_energy_with_spin_orbit_eV_per_atom": -0.935, "band_gap_with_spin_orbit_eV": 0.0, "states_at_fermi_level_with_spin_orbit_per_eV_per_atom": 0.21, "dimensions_of_bonding": 3, "is_polar": false, "nearest_neighbours_Å": {"Ta–B": 2.28, "Ta–P": 2.56}, "neighbours": {"Ta": "3 B at 2.28 Å, 3 P at 2.56 Å and 10 Ta (3 at 3.10, 6 at 3.34 and 1 at 3.37 Å) [TaB₃P₃ octahedron, angles 81 to 94°]", "B": "6 Ta at 2.28 Å", "P": "6 Ta at 2.56 Å"}, "lowest_mixture_of_other_formulas": [{"formula": "TaB", "space_group": "Cmcm", "share_of_atoms": 0.5, "formation_energy_eV_per_atom": -0.884, "structure_is_from": "the Materials Project"}, {"formula": "TaP", "space_group": "I4_1md", "share_of_atoms": 0.5, "formation_energy_eV_per_atom": -1.028, "structure_is_from": "the Materials Project"}], "energy_above_that_mixture_meV_per_atom": 22}, "structure": {"cell": {"a": 3.336, "c": 11.59}, "sites": [["Ta", "4f", "1/3", "2/3", 0.6045], ["B", "2a", 0, 0, 0], ["P", "2c", "1/3", "2/3", 0.25]], "relaxed_in": "r²SCAN", "before_relaxation": {"source": "a calculated one from the Open Quantum Materials Database", "space_group": "P6_3/mmc", "cell": {"a": 3.341, "c": 11.665}, "sites": [["Ta", "4f", "1/3", "2/3", 0.6046], ["B", "2a", 0, 0, 0], ["P", "2c", "1/3", "2/3", 0.25]]}}, "notes_on_the_results": {"notes": ["Through its 3 P, Ta shares a face with 1 Ta, and corners with 12 Ta (Ta–P–Ta 81 to 136°). That count leaves out B.", "The formation energy is relative to bcc Ta, α-rhombohedral B and black P (measured enthalpies usually start from red P or else from white P, which lies higher).", "The relaxed crystal is itself among the listed phases, one from OQMD.", "No lower state came from starting with parallel spins.", "Its electrons could fill whole bands, but these overlap the next by at least 1.14 eV."]}, "run_times": {"relaxation_and_ground_state": ["The learned potential PET-MAD, first guess at the structure, which DFT may not use (8 atoms): 16 s on 4 vCPUs (Intel Xeon).", "r²SCAN single point, 5 runs (8 atoms): from 6 s (363 k-points, light settings) to 10 s (1,125 k-points) on 4 vCPUs (AMD EPYC), summing to 41 s.", "r²SCAN relaxation (8 atoms, 484 k-points, 6 steps): 12 s on 4 vCPUs (AMD EPYC).", "r²SCAN single point with band energies (8 atoms, 576 k-points, bands at 184 k-points): 12 s on 4 vCPUs (AMD EPYC).", "r²SCAN single point with density of states (8 atoms, 243 k-points, 1,944-point k-mesh for the density of states): 10 s on 4 vCPUs (AMD EPYC).", "r²SCAN+SOC single point with density of states (8 atoms, 243 k-points, 1,944-point k-mesh for the density of states): 11 s on 16 vCPUs (AMD EPYC).", "Together these used 9.0 vCPU-minutes."]}}